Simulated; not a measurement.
{"formula": "CuGaAl2", "space_group": "P4/mmm", "property": "Bader charges", "method": {"name": "r²SCAN, with Bader's analysis of the density", "program": "our DFT code", "known_error": "In our tests on over 100 crystals, our DFT code's and VASP's mean charges of an element differed by 0.01 e in the median, and by about 0.3 e at most, in perchlorates, where our DFT code's match a calculation with all the electrons."}, "notes": ["A Bader charge is not an oxidation state: in a salt it's usually smaller, and in an alloy it also counts how the atoms share the space.", "Our own script averages the atoms' charges, and gives any maximum of the density on a bond between two like atoms of a non-metal or metalloid to those atoms.", "Electrons between the atoms, as in an electride, count as an atom's unless the density has a maximum there."], "values": {"mean_charges_e": {"Cu": -1.32, "Ga": -0.39, "Al": 0.85}, "mean_basin_volumes_Å3": {"Cu": 17.4, "Ga": 18.5, "Al": 11.8}}, "structure": {"cell": {"a": 2.791, "c": 7.637}, "sites": [["Cu", "1a", 0, 0, 0], ["Ga", "1b", 0, 0, 0.5], ["Al", "2h", 0.5, 0.5, 0.2177]], "relaxed_in": "r²SCAN", "starting_structure": "a calculated one from the Alexandria database"}, "ground_state": {"method": "r²SCAN", "program": "our DFT code", "energy_above_hull_meV_per_atom": 107, "magnetic_order": "none"}, "run_times": {"this_property": ["Our DFT code, r²SCAN single point with Bader charges (4 atoms, 3,468 k-points): 16 s on 4 vCPUs (AMD EPYC)."]}}